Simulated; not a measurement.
{"formula": "Sr3Ga2As4", "space_group": "C2/c", "property": "lattice thermal conductivity", "of": {"temperature_K": 600}, "method": {"name": "the phonons' Boltzmann equation with three-phonon, four-phonon and isotope scattering, and wave-like tunnelling between branches, on forces from r²SCAN+rVV10", "program": "The DFT code, phono3py 4.13 and FourPhonon 1.3, with our own scripts for the force constants", "known_error": "In our test of r²SCAN near 300 K on 44 crystals that are bonded in three dimensions, it lay typically 13% above single crystals' measured values and 50% above polycrystals', and one in ten was off by a factor of 2."}, "notes": ["The crystal is taken as perfectly ordered, and any mixing of its elements on one kind of site, as in a solid solution, would usually lower the conductivity, and greatly if their masses differ widely.", "The conductivity is a mean over directions, for the perfect lattice as it is at 0 K, whether or not that survives to this temperature.", "The force constants were fitted to the forces in 78 randomly displaced supercells, with Born charges found by perturbation theory with r²SCAN.", "The strongest bonds set the cubic forces' share, which says little of a loosely held atom.", "The carriers' medians are weighted by the heat that each mode carries, and that of the free path needn't be the product of the other two. These medians follow whichever modes still carry the heat, so more scattering can raise them.", "Branches are counted from the lowest at each wavevector.", "The phonons' mesh has 350 wavevectors, and a listed mode's share of the heat is that of all its equivalent wavevectors together. The modes nearest Γ also stand for the longer waves that the mesh misses, so their shares, and those of the lowest frequencies, depend on the mesh.", "Tunnelling between branches is in the conductivity, and is left out of the shares of the heat and of the medians.", "The grains' walls are taken to scatter every phonon. The values by axis within one grain have the bulk crystal's tunnelling.", "An element's sites are numbered in the order in which the structure lists them.", "Wavevectors q are in the reciprocal axes of the conventional cell."], "caution": "The crystal's structure or ground state is in some doubt; see the notes after the results.", "structure": {"cell": {"a": 13.494, "b": 10.486, "c": 6.786, "beta": 90.34}, "sites": [["Sr", "4e", 0, 0.1003, 0.25], ["Sr", "8f", 0.1231, 0.3727, 0.9656], ["Ga", "8f", 0.2037, 0.1206, 0.583], ["As", "8f", 0.1169, 0.3249, 0.477], ["As", "8f", 0.1563, 0.0848, 0.9282]], "relaxed_in": "r²SCAN+rVV10", "starting_structure": "a calculated one from the Materials Project"}, "values": {"conductivity_W_per_m_K": 0.98, "conductivity_by_axis_W_per_m_K": {"a": 0.97, "b": 1.1, "c": 0.85}, "principal_conductivities_W_per_m_K": [0.76, 1.1, 1.1], "isotopically_pure_conductivity_W_per_m_K": 0.98, "conductivity_in_100_nm_grains_W_per_m_K": 0.83, "conductivity_by_axis_within_one_100_nm_grain_W_per_m_K": {"a": 0.79, "b": 0.96, "c": 0.73}, "frequency_below_which_heat_is_carried_in_100_nm_grains_cm-1": {"50%": 42, "90%": 116}, "percent_of_heat_by_the_lowest_three_branches_in_100_nm_grains": 65, "lattice_thermal_diffusivity_mm2_per_s": 0.63, "isochoric_heat_capacity_MJ_per_m3_K": 1.54, "heat_carriers": {"median_free_path_nm": 16, "median_speed_km_per_s": 2.3, "median_lifetime_ps": 5.6, "percent_of_heat_capacity_that_carries_half_the_heat": 0.55}, "frequency_below_which_heat_is_carried_cm-1": {"50%": 36, "90%": 106}, "percent_of_heat_by_frequency_cm-1": {"0 to 20": 17, "20 to 40": 40, "40 to 60": 16, "60 to 80": 7, "80 to 100": 9, "100 to 120": 4, "120 to 140": 3, "over 140": 4}, "percent_of_heat_by_branch": {"1": 22, "2": 28, "3": 21, "4": 1, "5": 2, "6": 1, "7 to 54": 24}, "modes_that_carry_the_most_heat": [{"branch": 1, "at": "q = (1/5, 0, 0)", "equivalent_wavevectors": 2, "frequency_cm-1": 11, "speed_km_per_s": 2.5, "lifetime_ps": 60, "percent_of_heat": 3.5}, {"branch": 3, "at": "q = (1/5, 1/5, 0)", "equivalent_wavevectors": 4, "frequency_cm-1": 36, "speed_km_per_s": 4.4, "lifetime_ps": 7.9, "percent_of_heat": 3.1}, {"branch": 2, "at": "q = (0, 1/5, 0)", "equivalent_wavevectors": 2, "frequency_cm-1": 16, "speed_km_per_s": 2.5, "lifetime_ps": 37, "percent_of_heat": 3.1}, {"branch": 3, "at": "q = (1/5, 0, 0)", "equivalent_wavevectors": 2, "frequency_cm-1": 22, "speed_km_per_s": 4.3, "lifetime_ps": 16, "percent_of_heat": 2.8}, {"branch": 3, "at": "q = (0, 1/5, 0)", "equivalent_wavevectors": 2, "frequency_cm-1": 31, "speed_km_per_s": 4.7, "lifetime_ps": 8.8, "percent_of_heat": 2.6}, {"branch": 2, "at": "q = (1/5, 0, 0)", "equivalent_wavevectors": 2, "frequency_cm-1": 12, "speed_km_per_s": 2.5, "lifetime_ps": 45, "percent_of_heat": 2.4}, {"branch": 1, "at": "q = (0, 0, 1/7)", "equivalent_wavevectors": 2, "frequency_cm-1": 15, "speed_km_per_s": 2.6, "lifetime_ps": 24, "percent_of_heat": 2.4}, {"branch": 3, "at": "q = (0, 1/5, 1/7)", "equivalent_wavevectors": 4, "frequency_cm-1": 39, "speed_km_per_s": 4.1, "lifetime_ps": 5.7, "percent_of_heat": 2.2}], "heat_capacity_weighted_anharmonic_linewidth_percent_of_frequency": 4.0, "cubic_forces_at_classical_thermal_displacements_percent_of_harmonic": 27, "four_phonon_percent_of_heat_carrying_phonons_scattering": 14, "tunnelling_percent_of_conductivity": 25}, "ground_state": {"method": "r²SCAN+rVV10", "program": "dft", "energy_above_hull_meV_per_atom": 0, "magnetic_order": "none"}, "notes_on_the_results": {"notes": ["The direction of the lowest principal value lies 32° from c.", "The conductivity would be 14% higher without four-phonon scattering, and unchanged in the relaxation-time approximation.", "Our own correction for the longest sound waves, which phono3py's mesh samples poorly, gives 12% of the conductivity.", "Tunnelling isn't calculated again for the mean values without four-phonon scattering, with one isotope of each element and in grains, but is held at 0.24 W/(m K).", "By the fitted force constants, the lowest optical mode at Γ is 54 cm⁻¹, moving the atoms mostly along c, with 84% of its kinetic energy on Sr (80% on Sr2) and 13% on As; and the lowest mode of the waves that double the cell, at q = (1/2, 1/2, 0), is 41 cm⁻¹, moving the atoms mostly along c, with 47% of its kinetic energy on As (29% on As2 and 19% on As1), 28% on Sr (18% on Sr1 and 10% on Sr2) and 24% on Ga.", "A separate calculation of its harmonic spectrum, by frozen waves, found no imaginary mode at its own wavevectors.", "The remaining notes are on the crystal's structure and ground state.", "At its size, the gap in r²SCAN+rVV10 is typically 20 to 40% too narrow, by our tests, and can be under half the real one."]}, "run_times": {"this_property": ["Drawing of randomly displaced supercells: 2 s on 4 vCPUs (AMD EPYC).", "r²SCAN+rVV10 single point, 82 runs: from 11 s (54 atoms, 4 k-points) to 84 s (90 atoms, 6 k-points) on 16 vCPUs, summing to 41 min.", "r²SCAN DFPT permittivity and Born charges with their ground state (18 atoms, 50 k-points, further k-points of its own for the field's response): 2.5 min on 16 vCPUs (AMD EPYC).", "phono3py and FourPhonon, phonon Boltzmann transport with three-phonon scattering and randomly sampled four-phonon processes, after a fit of force constants to given forces (18 atoms, 350 three-phonon q-points): 4.2 min on 16 vCPUs (Intel Xeon).", "Together these used 13 vCPU-hours."]}}